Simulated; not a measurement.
{"formula": "ErBi2O4Cl", "space_group": "P4/mmm", "property": "refractive index and optical absorption", "method": {"name": "r²SCAN by independent particles, moved to HSE06's gap, without excitons, local fields, phonons or spin–orbit coupling", "program": "our DFT code"}, "notes": ["If p, d or f levels of Bi form a band edge, spin–orbit coupling mixes them, which can shrink the spread between polarisations. The 4f electrons of Er are held in the core, so every transition from or to them is missing, and the real crystal can absorb light below these onsets.", "The onsets share the error of HSE06's gap. In our tests on 56 compounds of Tl, Pb or Bi, HSE06 without spin–orbit coupling missed the measured gap by 0.5 eV on average, and was usually too wide.", "The remaining notes are on the crystal's structure and ground state.", "Er is calculated as trivalent, with its 4f electrons held in the core, so their moment and levels are left out. Its PAW file is pslibrary's, regenerated with an added f projector that was set by agreement with VASP.", "The gap in r²SCAN is typically 20 to 30% too narrow, by our tests.", "With spin–orbit coupling a gap in r²SCAN is usually too narrow, so it needn't be nearer the real one than the gap without.", "The ground state's values with spin–orbit coupling are our DFT code's without it, plus the changes that VASP finds in r²SCAN, since our DFT code can't add it with our PAW files that hold 4f electrons in the core."], "caution": "Some of these results are doubtful; see the notes after them.", "values": {"refractive_index_at_long_wavelengths": 2.21, "electronic_permittivity": 4.91, "refractive_index_at_589_nm": 2.3, "refractive_index_at_589_nm_by_polarisation": {"across c": 2.32, "along c": 2.25}, "birefringence_at_long_wavelengths": 0.077, "birefringence_at_589_nm": 0.069, "abbe_number": null, "onset_of_direct_absorption_at_1_per_μm_eV": 2.93, "onset_above_band_gap_eV": 0.48, "onset_of_direct_absorption_at_10_per_μm_eV": 4.62, "direct_absorption_at_589_nm_per_μm": 0, "efficiency_of_an_ideal_solar_cell_0.5_μm_thick_by_direct_absorption_percent": 4.4}, "structure": {"cell": {"a": 3.84, "c": 8.956}, "sites": [["Er", "1a", 0, 0, 0], ["Bi", "2h", 0.5, 0.5, 0.2761], ["O", "4i", 0, 0.5, 0.1513], ["Cl", "1b", 0, 0, 0.5]], "relaxed_in": "r²SCAN", "starting_structure": "a measured one from the Crystallography Open Database"}, "ground_state": {"method": "r²SCAN", "program": "our DFT code", "energy_above_hull_meV_per_atom": 0, "magnetic_order_without_4f_moments": "none"}, "notes_on_the_results": {"notes": ["Every transition is moved up by 0.63 eV, which makes the least direct gap 2.79 eV, as in HSE06. The band gap in HSE06 is 2.45 eV, and without phonons nothing is absorbed between the two.", "The transition across r²SCAN's least direct gap, at Γ, is allowed: its Kane energy 2|p|²/m is 1.07 eV, as a mean over polarisations (0.00 across c and 3.2 along c).", "Some polarisation reaches 1 per μm at 2.81 eV, and at 3.41 eV all of them do, a spread of 0.60 eV. By axis, it is first reached at 3.41 eV across c and 2.81 eV along c.", "Up to 10 eV, the mean ε₂, smoothed, has a peak of 10 at 7.1 eV.", "The mean index rises by 0.0684 from 656 to 486 nm, for an Abbe number of 18.9, which doesn't count, since with phonons the crystal would absorb some of that light across its indirect gap.", "Sunlight (AM1.5G) offers 6.8 mA/cm² above the band gap of 2.45 eV, of which a film 500 nm thick on a mirror, with no reflection at its front, absorbs 2.2 by direct transitions. With only the radiative loss of a perfect absorber with that gap, a film's efficiency would be 4.4%. With so indirect a gap a real film also absorbs with a phonon's help, as silicon does, and could be far more efficient.", "Spin–orbit coupling, which is left out, narrows the least direct gap by an estimated 0.15 eV, and may move the onsets by as much.", "The remaining notes are on the crystal's structure and ground state.", "The ground state's band edges weren't searched for again with spin–orbit coupling, so its gap with that may be too wide."], "on_the_method": {"known_error": "We have no test with 4f electrons held in the core, and in our tests on 54 other crystals with direct gaps over 1.2 eV, it missed the refractive index measured below the gap by 3% on average."}}, "run_times": {"this_property": ["Our DFT code, HSE06 single point with band energies (8 atoms, 72 k-points, bands at 3 k-points): 34 s on 16 vCPUs (AMD EPYC).", "Our DFT code, r²SCAN single point with independent-particle optics, 2 runs (8 atoms, 128 k-points): 9 s (1 k-point for the optics, 18 empty bands) and 39 s (33 empty bands) on 4 vCPUs (AMD EPYC).", "Together these used 12 vCPU-minutes."]}}